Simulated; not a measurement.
{"formula": "Li2B4O7", "space_group": "I4_1cd", "property": "relaxed structure and ground state", "method": {"name": "r²SCAN", "program": "ABINIT 10.8.3", "in_general": "The crystal is relaxed with density functional theory in ABINIT, a plane-wave PAW code, using r²SCAN, a meta-GGA functional, with spin. DFT starts from a learned potential's guess (PET-MAD or PET-OMat) where that lies near the starting structure, and from the starting structure too where the guess goes far. A few collinear magnetic orders are tried wherever a moment survives, and the relaxation keeps the starting symmetry unless such an order lowers it. All this is at 0 K, for perfectly ordered crystals, without zero-point energy, spin–orbit coupling, a Hubbard U or long-range dispersion forces. ABINIT's PAW files are the JTH set, which was made with PBE.", "caveats": ["With this program's PAW files, the formation energies of some oxides, nitrides and fluorides lay 0.04 to 0.07 eV per atom from another program's in tests."]}, "structure": {"cell": {"a": 9.457, "c": 10.473}, "sites": [["Li", "16b", 0.157, 0.1729, 0], ["B", "16b", 0.052, 0.1127, 0.7408], ["B", "16b", 0.0851, 0.3317, 0.6094], ["O", "8a", 0, 0, 0.1613], ["O", "16b", 0.058, 0.344, 0.0889], ["O", "16b", 0.069, 0.1775, 0.3135], ["O", "16b", 0.1357, 0.2193, 0.6753]], "relaxed_in": "r²SCAN", "starting_structure": "a measured one from the Crystallography Open Database", "before_relaxation": {"space_group": "I4_1cd", "cell": {"a": 9.479, "c": 10.29}, "sites": [["Li", "16b", 0.1497, 0.1651, 0], ["B", "16b", 0.0537, 0.1125, 0.7316], ["B", "16b", 0.0861, 0.3319, 0.5999], ["O", "8a", 0, 0, 0.1492], ["O", "16b", 0.0568, 0.3438, 0.0803], ["O", "16b", 0.0671, 0.1776, 0.3054], ["O", "16b", 0.1372, 0.2183, 0.6645]]}}, "values": {"volume_Å3_per_atom": 9.01, "density_g_per_cm3": 2.4, "formation_energy_eV_per_atom": -2.58, "band_gap_eV": 6.57, "least_direct_gap_eV": 6.64, "magnetic_order": "none"}, "measured": ["Measured at an unlisted temperature: a = 9.479 Å and c = 10.290 Å (Muradyan et al., Kristallografiya 34, 1400, 1989; COD 1511473). The relaxed volume is 1.3% larger. In the measured cell, the relaxed fractional coordinates put every atom within 0.14 Å of its measured place."], "notes_on_the_results": {"notes": ["Relaxed Li₂B₄O₇: space group I4_1cd, 52 atoms in the primitive cell, 9.01 Å³ per atom, 2.40 g/cm³", "Neighbours: Li has 5 O (4 at 1.96 to 2.09 and 1 at 2.78 Å) [2 more O at 2.87 to 2.90 Å]. B1 has 4 O at 1.44 to 1.51 Å. B2 has 3 O (1 at 1.36, 1 at 1.37 and 1 at 1.38 Å). O1 has 2 B at 1.44 Å (109° apart) and 2 Li at 2.78 Å. O2 has 2 B at 1.38 and 1.51 Å (120° apart) and 2 Li at 2.01 and 2.09 Å. O3 and O4 have 2 B at 1.36 to 1.50 Å (116 to 126° apart) and 1 Li at 1.96 to 2.06 Å. The shortest Li–B distance is 2.64 Å and Li–Li 3.08 Å.", "Formation energy: −2.580 eV per atom, from bcc Li (space group Im-3m), α-rhombohedral B (space group R-3m) and O₂ molecules.", "Magnetism: no moments survive from a start with parallel spins.", "Band gap (r²SCAN): 6.57 eV, indirect, from the zone-boundary point k = (0, 0, 1) to Γ. The least direct gap is 6.64 eV, at Γ. Here k is in the reciprocal axes of the conventional cell."]}, "run_times": {"this_calculation": ["The learned potential PET-MAD, first guess at the structure, which DFT may not use (52 atoms): 11 s on 4 vCPUs (Intel Xeon).", "ABINIT, r²SCAN single point, 2 runs (52 atoms): 12 min (75 k-points) and 14 min (16 k-points, spin-polarised, light settings) on 16 vCPUs (AMD EPYC).", "The learned potential PET-OMat, finite-difference Hessian to precondition DFT's relaxation (52 atoms): 18 s on 4 vCPUs (AMD EPYC).", "ABINIT, r²SCAN relaxation (52 atoms, 16 k-points, 3 steps): 24 min on 16 vCPUs (AMD EPYC).", "ABINIT, r²SCAN single point with band energies (52 atoms, 3×3×3 k-mesh, bands at 49 k-points): 16 min on 16 vCPUs (AMD EPYC).", "Together these used 18 vCPU-hours."]}}